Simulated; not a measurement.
{"reaction": "MnCp(vtms)(CO)2 → MnCp(CO)2 + SiMe3(vinyl)", "what": "Loss of vtms from dicarbonyl(cyclopentadienyl)(vinyltrimethylsilane)manganese as a neutral molecule, in the gas", "ligands": {"Cp": "cyclopentadienyl", "vtms": "vinyltrimethylsilane", "CO": "carbonyl"}, "about": "Each species is calculated as one uncharged molecule in vacuum, in its lowest form found, whatever its form in a real solid, liquid or vapour. Molecules are chosen to fill series, and some have never been made.", "series": ["Loss of L from MnCp(CO)2L as a neutral molecule, in the gas"], "method": {"program": "The DFT code, in Gaussian basis sets, with all electrons and scalar relativity (X2C).", "structures": "Shapes, conformers and spins were searched with the learned potential OrbMol-v2. The lowest few of each spin were then relaxed in PBE0-D3(BJ), which also gave the harmonic vibrations. That used x2c-TZVPPall on C and H, and the energies' basis on other atoms.", "energies": "Single points on those structures, each with a search for lower electronic states, in x2c-TZVPPall (quadruple zeta from K on) with added diffuse functions, and with no counterpoise correction. Open shells are unrestricted, and so is a singlet where that lowers it. Each species has the spin that is lowest in ωB97M-V, which is the main method. ωB97M(2) is a double hybrid. Its second-order term can fail badly for a partly filled d shell, above all in the first row.", "CCSD(T)": "On restricted Hartree–Fock orbitals, in x2c-TZVPPall, plus MP2's change on going to x2c-QZVPPall with added diffuse functions. Hf to Hg instead have cc-pwCVTZ-PP and cc-pwCVQZ-PP, with core potentials. The valence is correlated, with any shells just under it, and the rest is frozen. It isn't extrapolated to a complete basis.", "thermal_terms": "An ideal gas at 1 bar, of rigid rotors with PBE0-D3(BJ)'s unscaled harmonic vibrations. The entropy of modes under about 100 cm⁻¹ is damped by Grimme's formula. Only one conformer counts, so entropies and free energies of floppy molecules are rough. All the methods share these terms, and the spin–orbit shift.", "charges_and_bond_orders": "Intrinsic charges and spin populations come from the DFT code's own form of intrinsic atomic orbitals, and bond orders are Wiberg–Mayer indices in similar orbitals.", "spin_orbit_coupling": "Only degenerate radicals' first-order lowering is counted, from their PBE0 orbitals, or for a free atom from the DFT code's built-in PBE atom."}, "check_against_measurements": "On 25 measured binding enthalpies of neutral ligands (mostly CO on transition metals, and amines and ethers on group 13), ωB97M-V is off by a mean of 13 kJ/mol (12%), and misses the marks that were set beforehand. Its changes between like molecules are 52% off, and 23 of the 27 clear ones have the right sign. The other methods' mean errors are PBE0-D3(BJ) 14% (a miss), r²SCAN-D4 17% (a miss), ωB97M(2) 27% (a miss), CCSD(T) 9.9% on 18. CCSD(T)'s leaves out 2 cases with a free Cu atom or opposed spins, withheld by a rule made after this check showed that such values can be far off.", "check_of_the_search": "Of 139 random reactions that were searched again, with 2.5 times the effort and other random starts, 0 of 263 species and 2 of 32 saddles came out over 4 kJ/mol lower. The largest fall in a barrier was 41 kJ/mol (13%). The reaction enthalpies moved by a mean of 0.1 kJ/mol (0.04%). That leaves out 1 whose repeat hadn't ended.", "doubts": ["Some of these results are doubtful; see the notes after them."], "products_less_reactants": {"enthalpy_at_298_K_kJ_per_mol": {"ωB97M-V": 116.6, "PBE0-D3(BJ)": 118.0, "r²SCAN-D4": 147.2, "ωB97M(2)": 241.5, "CCSD(T)": 166.2}, "agreement": "The 5 values agree on its sign. They span 125 kJ/mol, or 107% of ωB97M-V's.", "its_parts_kJ_per_mol": {"ωB97M-V electronic energy": 127.0, "spin–orbit shift": 0.0, "PBE0-D3(BJ) zero-point energy": -13.3, "heating to 298 K": 2.9}, "PBE0-D3(BJ)_entropy_at_298_K_J_per_mol_K": 219, "ωB97M-V_Gibbs_energy_at_1_bar_kJ_per_mol": {"298 K": 51, "500 K": 6, "700 K": -39}, "D3(BJ)_dispersion's_part_of_PBE0's_value_kJ_per_mol": 32.4}, "the_broken_bond_in_PBE0-D3(BJ)": {"ligand": "vtms", "binds": "by 2 of its 2 possible donor atoms", "distances_Å": {"Mn–C": [2.121, 2.158]}, "sum_of_those_bonds'_orders": 0.85, "ligand's_intrinsic_charge_e": -0.15, "ligand's_Bader_charge_e": -0.15, "electronic_energy_to_part_the_unrelaxed_fragments_kJ_per_mol": 222, "their_relaxation_afterwards_kJ_per_mol": {"the rest": -46, "the ligand": -47}}, "ceilings_on_the_rate": {"method": "A rough ceiling, as no path was searched: the equilibrium constant, times the rate at which the two products would rejoin if every collision of hard spheres 5 Å across did so, and at most kT/h. A barrier to rejoining, a change of spin or the need to line up makes the real rate lower, perhaps by powers of ten. It's the forward rate alone, in the high-pressure limit, so a small molecule at a reactor's pressure can be far slower, and a surface far faster. The rates aren't checked against measurements, and an error of 10 kJ/mol changes one 8-fold at 300 °C. The methods share their entropies, whose error can be tenfold too, and isn't in the spread.", "200 °C": {"log10_of_the_rate_per_s": {"ωB97M-V": 8.4, "PBE0-D3(BJ)": 8.2, "r²SCAN-D4": 5.0, "ωB97M(2)": -5.4, "CCSD(T)": 2.9}, "spread_across_methods_in_powers_of_ten": 13.8, "in_ωB97M-V": {"set_by": "the products' parting", "ΔH_kJ_per_mol": 116, "log10_of_the_prefactor_of_exp(−ΔH/RT)_per_s": 21.1}}, "300 °C": {"log10_of_the_rate_per_s": {"ωB97M-V": 10.6, "PBE0-D3(BJ)": 10.5, "r²SCAN-D4": 7.8, "ωB97M(2)": -0.8, "CCSD(T)": 6.1}, "spread_across_methods_in_powers_of_ten": 11.4, "in_ωB97M-V": {"set_by": "the products' parting", "ΔH_kJ_per_mol": 115, "log10_of_the_prefactor_of_exp(−ΔH/RT)_per_s": 21.1}}, "400 °C": {"log10_of_the_rate_per_s": {"ωB97M-V": 12.2, "PBE0-D3(BJ)": 12.1, "r²SCAN-D4": 9.8, "ωB97M(2)": 2.5, "CCSD(T)": 8.3}, "spread_across_methods_in_powers_of_ten": 9.7, "in_ωB97M-V": {"set_by": "the products' parting", "ΔH_kJ_per_mol": 113, "log10_of_the_prefactor_of_exp(−ΔH/RT)_per_s": 21.0}}}, "species": [{"species": "MnCp(vtms)(CO)2", "name": "dicarbonyl(cyclopentadienyl)(vinyltrimethylsilane)manganese", "formula": "C12H17MnO2Si", "spin": "singlet", "spins_tried": ["singlet", "triplet", "quintet"], "starts_relaxed": {"by the learned potential": 44, "by DFT, until clearly higher": 4}, "in_PBE0-D3(BJ)": {"bonds_to_the_centre": [{"ligand": "Cp", "count": 1, "binds": "by 5 of its 5 possible donor atoms", "distances_Å": {"Mn–C": [2.126, 2.127, 2.141, 2.144, 2.146]}, "sum_of_those_bonds'_orders": 1.3, "ligand's_intrinsic_charge_e": -0.27}, {"ligand": "vtms", "count": 1, "binds": "by 2 of its 2 possible donor atoms", "distances_Å": {"Mn–C": [2.121, 2.158]}, "sum_of_those_bonds'_orders": 0.85, "ligand's_intrinsic_charge_e": -0.15}, {"ligand": "CO", "count": 2, "distances_Å": {"Mn–C": 1.763}, "bond_order": 1.02, "relaxed_force_constant_N_per_m": 348, "ligand's_intrinsic_charge_e": -0.11}], "angles_degrees": {"C–Mn–C": [90], "C–Mn–Cp": [120, 122], "C–Mn–vtms": [94, 99], "Cp–Mn–vtms": [123]}, "centre's_charge_e": {"intrinsic": 0.65, "Bader": 0.95}, "dipole_moment_D": 2.74, "highest_filled_level_eV": -6.45, "orbital_gap_eV": 6.06, "zero_point_energy_kJ_per_mol": 681.3, "entropy_at_298_K_J_per_mol_K": 587, "strongest_harmonic_infrared_bands_[cm⁻¹,km/mol]": [[637, 126], [856, 140], [871, 172], [2032, 830], [2078, 806]], "atoms_Å": "Mn 0.000 0.000 0.000; C 0.043 2.078 0.444; C 1.336 1.653 0.077; C 1.764 0.673 1.015; C 0.725 0.506 1.956; C -0.340 1.366 1.613; H -0.554 2.808 -0.080; H 1.898 2.003 -0.774; H 2.708 0.152 1.004; H 0.727 -0.196 2.776; H -1.277 1.463 2.137; C -1.047 -1.641 0.843; C 0.221 -2.094 0.470; Si 0.436 -3.492 -0.757; C -0.778 -3.352 -2.176; C 2.204 -3.585 -1.367; C 0.062 -5.070 0.192; H -1.921 -1.970 0.292; H -1.264 -1.354 1.866; H 0.983 -2.077 1.247; H -0.551 -2.518 -2.840; H -0.752 -4.268 -2.772; H -1.802 -3.229 -1.814; H 2.479 -2.723 -1.975; H 2.347 -4.483 -1.973; H 2.896 -3.645 -0.524; H 0.727 -5.180 1.052; H 0.190 -5.950 -0.443; H -0.965 -5.068 0.563; C -1.561 0.194 -0.795; O -2.579 0.366 -1.297; C 0.740 -0.407 -1.547; O 1.258 -0.560 -2.561"}}, {"species": "MnCp(CO)2", "name": "dicarbonyl(cyclopentadienyl)manganese", "formula": "C7H5MnO2", "spin": "triplet", "⟨S²⟩_in_ωB97M-V": 2.038, "spins_tried": ["singlet", "triplet", "quintet"], "electronic_energies_of_other_low_spins_over_this_one_kJ_per_mol": {"broken-symmetry singlet (a mixture of spins, with ⟨S²⟩ = 0.27 in ωB97M-V)": {"ωB97M-V": 22.6, "PBE0-D3(BJ)": 28.7, "r²SCAN-D4": 14.8, "ωB97M(2)": -17.4}}, "starts_relaxed": {"by the learned potential": 78, "by DFT, until clearly higher": 3}, "in_PBE0-D3(BJ)": {"bonds_to_the_centre": [{"ligand": "Cp", "count": 1, "binds": "by 5 of its 5 possible donor atoms", "distances_Å": {"Mn–C": [2.129, 2.13, 2.175, 2.175, 2.177]}, "sum_of_those_bonds'_orders": 1.15, "ligand's_intrinsic_charge_e": -0.43}, {"ligand": "CO", "count": 1, "distances_Å": {"Mn–C": 1.814}, "bond_order": 0.99, "relaxed_force_constant_N_per_m": 247, "ligand's_intrinsic_charge_e": -0.15}, {"ligand": "CO", "count": 1, "distances_Å": {"Mn–C": 1.826}, "bond_order": 0.97, "relaxed_force_constant_N_per_m": 238, "ligand's_intrinsic_charge_e": -0.15}], "angles_degrees": {"C–Mn–C": [102], "C–Mn–Cp": [128, 129]}, "centre's_charge_e": {"intrinsic": 0.73, "Bader": 0.96}, "centre's_intrinsic_spin_population": 1.99, "dipole_moment_D": 2.12, "highest_filled_level_eV": -5.94, "orbital_gap_eV": 3.37, "zero_point_energy_kJ_per_mol": 265.8, "entropy_at_298_K_J_per_mol_K": 411, "strongest_harmonic_infrared_bands_[cm⁻¹,km/mol]": [[560, 95], [634, 60], [828, 60], [2018, 1912], [2112, 825]], "atoms_Å": "Mn 0.000 0.000 0.000; C -0.687 -1.581 1.326; C 0.251 -2.077 0.394; C 1.490 -1.394 0.613; C 1.300 -0.486 1.677; C -0.050 -0.577 2.096; H -1.722 -1.875 1.408; H 0.080 -2.856 -0.333; H 2.410 -1.571 0.079; H 2.036 0.197 2.072; H -0.509 0.004 2.881; C 0.334 -0.009 -1.783; O 0.580 -0.080 -2.898; C -0.917 1.564 0.215; O -1.496 2.531 0.409"}}, {"species": "SiMe3(vinyl)", "name": "vinyltrimethylsilane", "formula": "C5H12Si", "smiles": "C=C[Si](C)(C)C", "spin": "singlet"}], "notes_on_the_results": {"doubts": ["ωB97M-V's reaction energy is 50 kJ/mol below CCSD(T)'s 177 (both electronic), so the main value is unsure.", "The reaction energy by ωB97M(2) lies 94 kJ/mol outside the range of ωB97M-V, PBE0-D3(BJ) and r²SCAN-D4. Either side may be wrong, as where one determinant describes a species badly.", "The methods disagree on the spin of MnCp(CO)2: the broken-symmetry singlet (a mixture of spins, with ⟨S²⟩ = 0.27 in ωB97M-V) is lower in ωB97M(2). Every value is for the triplet."]}, "run_times": ["search over shapes, conformers and spins, with the learned potential OrbMol-v2, 3 runs (15 to 33 atoms): 61 to 555 s each on 4 vCPUs (AMD EPYC).", "PBE0-D3(BJ) relaxations and vibrations, in the DFT code (33 atoms): 1,543 s on 16 vCPUs (AMD EPYC).", "single points in four functionals, with PBE0's charges and bond orders, in the DFT code (33 atoms): 2,443 s on 16 vCPUs (Intel Xeon).", "PBE0-D3(BJ) relaxations and vibrations, in the DFT code, 2 runs (15 to 18 atoms): 46 to 1,215 s each on 8 vCPUs (AMD EPYC).", "single points in four functionals, with PBE0's charges and bond orders, in the DFT code, 3 runs (15 to 18 atoms): 44 to 464 s each on 8 vCPUs (AMD EPYC).", "CCSD(T) in a triple-zeta basis, and MP2 in a quadruple-zeta one, in the DFT code, 2 runs (15 to 33 atoms): 132 to 142 s each on one H200.", "CCSD(T) in a triple-zeta basis, and MP2 in a quadruple-zeta one, in the DFT code (18 atoms): 98 s on 16 vCPUs (AMD EPYC).", "PBE0-D3(BJ) single points of the two unrelaxed fragments, in the DFT code (15 atoms): 35 s on 8 vCPUs (AMD EPYC)."]}